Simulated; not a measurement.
{"formula": "BaZrWO6", "space_group": "P-31c", "property": "barrier to an ion's migration", "of": {"ion": "Ba", "charge": 2, "mechanism": "interstitial", "path": "the easiest that leads in all three directions"}, "method": {"name": "r²SCAN in a supercell, on paths from nudged elastic bands in the learned potential PET-MAD", "program": "The DFT code, with UPET 0.3.1 and ASE 3.30 for the paths", "known_error": "For insulators' own interstitials we have compared only four barriers with measurements, and plain r²SCAN was 0.2 to 0.4 eV too low for F in three fluorites, and 0.06 for Ag in AgBr; the highest of those barriers is about 1.0 eV."}, "notes": ["The barrier is the least energy, above the lowest form of one isolated interstitial, at which the hops that were found join into one network in three directions. The energy to make the interstitial, its binding to other defects, and zero-point motion are left out.", "The supercell has 54 atoms and repeats every 9.4 Å, with the crystal's lattice held. The interstitial is made by adding Ba²⁺, against a uniform background charge, so no polaron goes with it.", "The potential's own figures, the hops' lengths and the size corrections come from structures that the learned potential PET-MAD relaxed and DFT didn't. The potential was trained on r²SCAN, and has no notion of charge.", "Each energy has its own size correction, for the strain between the defect and its periodic copies, which the potential finds in a cell of 324 atoms.", "The search follows a limited number of forms and hops, and can miss a lower path.", "Fixed settings of the search for hops, unless a run says otherwise: BFGS relaxes the defect's forms to 0.015 eV/Å or for 150 steps, whichever comes first. Each hop is first relaxed halfway along, in up to 5 of the roomiest ways past the atoms in between. Only hops that may bear on a barrier, and a few more, get a band, by one of those ways. Another way gets one only if its middle lies below that band's top, so a lower way can be missed. A band starts with 5 to 9 images between its ends, and has springs of 1 eV/Å² and the improved tangent. FIRE moves it to 0.3 eV/Å or for 25 steps, and then, with its top image climbing and looser limits for the others, to 0.04 eV/Å or for 80 steps. A band that passes a resting place is split there. A top image that hasn't settled is then moved on its own, by BFGS. A hop is given up if its ends relax to other places, if over 0.12 eV/Å is left on its top image, or if an atom jumps over 2.2 Å between images. In a larger cell BFGS relaxes each form and saddle to 0.01 eV/Å or for 110 steps, with a saddle kept from moving along its unstable mode, or along its band if none is found. It counts as lost there if its fastest atom's distance to one of its 4 nearest neighbours changes by over 0.3 Å. Any band still running 120 minutes into the search is stopped, and so is any relaxation at 180 minutes.", "Fixed settings of the denser bands in PET-MAD: up to 12 hops that still have no saddle, and may decide the easiest path or the barrier that was asked for, get such bands from two starts, and keep the lower. Those have 7 to 35 images between their ends, whatever number the run has set, and springs of 5 eV/Å². FIRE moves them whole for up to 250 steps, and only then do their top images climb, by BFGS. They are given up 220 minutes into the search, and in this potential the search's other two limits on time are 180 minutes longer than usual.", "Fixed settings of DFT's correction of a hop: it takes up to 10 quasi-Newton steps, which start from the potential's force constants and move no atom over 0.2 Å. They end once the next is predicted to change the energy by under 0.02 eV, or 0.06 after the last that is allowed, and that change is added. A saddle whose first forces reach 0.15 eV/Å (rms) is also tested by a step off it, if any step is left.", "The values leave out spin–orbit coupling.", "The remaining notes are on the crystal's structure and ground state.", "In a wide-gap oxide of Ti, V, Nb, Ta, Mo or W, the gap in r²SCAN is typically 0 to 15% below the measured edge of absorption, by our tests."], "caution": "Some of these results are doubtful; see the notes after them.", "structure": {"cell": {"a": 5.416, "c": 11.268}, "sites": [["Ba", "2b", 0, 0, 0], ["Zr", "2c", "1/3", "2/3", 0.25], ["W", "2d", "2/3", "1/3", 0.25], ["O", "12i", 0.0226, 0.4018, 0.6517]], "relaxed_in": "r²SCAN", "starting_structure": "a calculated one from the Alexandria database"}, "values": {"barrier_in_all_three_directions_eV": 3.53, "hops_calculated_in_DFT": [{"between": "two like interstitial sites", "length_Å": 5.72, "direction": "along c", "saddle_above_the_lowest_form_eV": 3.53}, {"between": "two like interstitial sites", "length_Å": 5.55, "direction": "along c", "saddle_above_the_lowest_form_eV": 3.53}], "neighbours_of_the_moving_ion": {"at_the_limiting_saddle": "6 O at 2.48 Å and 3 Zr at 3.16 to 3.19 Å", "nearest_other_atom_there": "W at 3.21 Å", "nearest_O_there_had_they_not_moved": "2.35 to 2.43 Å"}, "size_correction_in_the_barrier_eV": -0.55, "by_the_learned_potential_alone": {"barrier_in_all_three_directions_eV": 3.07, "energies_along_the_limiting_hop_without_size_correction_eV": [0.01, 1.79, 1.58, 3.23, 2.81, 3.26, 3.62, 3.32, 2.81, 3.15, 2.61, 0.59, 0.0], "limiting_hop_bows_by_Å": 3.1}}, "ground_state": {"method": "r²SCAN", "program": "dft", "energy_above_hull_meV_per_atom": 91, "magnetic_order": "none"}, "notes_on_the_results": {"notes": ["As the potential relaxes it, without DFT, the interstitial is at (0.33, 0.67, 0.00), with 6 O at 2.56 to 2.59 Å, 1 W at 3.30 Å, 1 Zr at 3.32 Å and 3 Ba at 3.68 Å.", "The path also needs 1 other kind of hop, with a lower saddle, which this calculation left to the potential. The search tries no hop longer than 6.3 Å, and the 3.53 eV hop is nearly that long, so it may have missed a lower path. As the potential relaxes it, the path of the 3.53 eV hop bows 3.1 Å, so there may be other ways between its ends, which weren't followed.", "In the potential, and before any correction for the cell's size, the limiting hop has a resting place on the way, 0.81 eV below the saddle.", "On the potential's interstitial and saddle, r²SCAN found forces of 0.22 eV/Å (rms). Relaxing them in r²SCAN moved atoms by up to 0.06 Å. That took 1 step for the interstitial and 1 step for the saddle.", "Of 5 candidate hops, the potential has a finished band for each. With no correction for the cell's size, it has the limiting hop's top at 3.62 eV. The lowest hops that this calculation left to the potential are one of 3.12 Å along ⟨1 −1 0⟩, with its top at 0.70 eV; one in which 2 atoms move together, by 3.12 and 3.12 Å, at 1.04 eV.", "The easiest path, which crosses the crystal in the ab plane, takes 0.65 eV, by a calculation that rests partly on structures which only the potential relaxed.", "The potential's own barrier is rough, as any over 3 eV is, since a potential learns few cells that are so squeezed.", "In the supercell the potential has 0.70 eV for the saddle that limits its own easiest path, and on the same structures, with no atom moved, a second potential, PET-OMat, has 0.81 eV."]}, "run_times": {"this_property": ["The learned potential PET-MAD, relaxations and nudged elastic bands for an interstitial's hops, then single points of the smaller cell in PET-OMat (55 atoms, at least 5 paths, minima and saddles relaxed again with 325 atoms): 14 min on 16 vCPUs (Intel Xeon).", "The learned potential PET-MAD, finite-difference Hessian to precondition DFT's steps, 3 runs (55 atoms): 31 to 38 s each on 4 vCPUs (AMD EPYC), summing to 1.8 min.", "r²SCAN single point, 8 runs (55 atoms, 1 k-point, charged cell): 11 to 12 s each on 4 vCPUs (AMD EPYC), summing to 94 s.", "Together these used 3.8 vCPU-hours."]}}